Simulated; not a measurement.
{"formula": "NdCuGe2", "space_group": "Cmcm", "property": "electric field gradients and quadrupole couplings", "method": {"name": "r²SCAN", "program": "our DFT code", "known_error": "In our tests on 74 crystals, 83 quadrupole couplings of various elements lay typically 10% from the measured ones, and within 25% four times in five, though small ones can be far off."}, "notes": ["The gradients are for atoms at rest. Vzz is the tensor's principal value of largest size. A coupling is the size of eQVzz/h, for the isotope's tabulated quadrupole moment Q (Stone, IAEA, INDC(NDS)-0833, 2021). A site's number counts its element's sites in the structure's order.", "In our tests on five metals of lanthanides with 4f in the core, each relaxed in both codes, our DFT code's and VASP's gradients at atoms other than the lanthanide and Pt differed by up to a quarter, and small ones and their asymmetries by more.", "Any hyperfine field from the 4f moments of Nd is left out.", "The remaining notes are on the crystal's structure and ground state.", "Nd is calculated as trivalent, with its 4f electrons held in the core, so their moment and levels are left out. Its PAW file is pslibrary's, regenerated with an added f projector that was set by agreement with VASP."], "caution": "Some of these results are doubtful; see the notes after them.", "values": {"sites": {"Nd": {"Vzz_1e21_V_per_m2": null}, "Cu": {"Vzz_1e21_V_per_m2": 0.4, "asymmetry": 0.64, "Vzz_axis": "along c", "isotope": "63Cu", "quadrupole_coupling_size_MHz": 2.13, "highest_NQR_line_MHz": 1.13}, "Ge1": {"Vzz_1e21_V_per_m2": 8.9, "asymmetry": 0.16, "isotope": "73Ge", "quadrupole_coupling_size_MHz": 42.2, "highest_NQR_line_MHz": 7.01}, "Ge2": {"Vzz_1e21_V_per_m2": -12.4, "asymmetry": 0.23, "isotope": "73Ge", "quadrupole_coupling_size_MHz": 58.8, "highest_NQR_line_MHz": 9.76}}}, "structure": {"cell": {"a": 4.266, "b": 17.233, "c": 4.193}, "sites": [["Nd", "4c", 0, 0.1042, 0.25], ["Cu", "4c", 0, 0.324, 0.25], ["Ge", "4c", 0, 0.4609, 0.25], ["Ge", "4c", 0, 0.7509, 0.25]], "relaxed_in": "r²SCAN", "starting_structure": "a calculated one from the Materials Project"}, "ground_state": {"method": "r²SCAN", "program": "our DFT code", "energy_above_hull_meV_per_atom": 7, "magnetic_order_without_4f_moments": "none"}, "notes_on_the_results": {"notes": ["In 10²¹ V/m², Vzz comes out as −2.75 (asymmetry 0.80) at Nd. That isn't given as a value, since the 4f electrons are frozen as a round shell, which leaves out their own gradient.", "At Cu, a coarser mesh of k-points changes the gradient by 9%.", "By Löwdin's projections, Cu's d orbitals hold 9.69 electrons, and dxy + dx²−y² − (dxz + dyz)/2 − dz² is 0.00, with z along the axis of Vzz. These counts move charge from anions to cations, so they compare only between sites with like neighbours, and to about 0.03 electron. A positive imbalance makes Vzz more positive, but uneven p orbitals, which aren't counted, often outweigh it.", "At Ge1 and Ge2, a coarser mesh of k-points may change the gradient by up to a quarter, or by 0.04 × 10²¹ V/m² where it is small."]}, "run_times": {"this_property": ["Our DFT code, r²SCAN single point with electric field gradients, 2 runs (8 atoms): 18 s (1,200 k-points) and 20 s (2,560 k-points) on 16 vCPUs (AMD EPYC).", "Our DFT code, r²SCAN single point (8 atoms, 512 k-points): 35 s on 4 vCPUs (AMD EPYC).", "Together these used 12 vCPU-minutes."]}}